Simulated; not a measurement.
{"formula": "AgAu2In2", "space_group": "Pmmn", "property": "optical response and colour of a metal", "method": {"name": "r²SCAN", "program": "dft", "known_error": "In our tests on 21 metals, its reflectance near 633 nm missed the measured one by 4 percentage points in the median, but by 19 to 28 in copper, TiN and AuAl₂, and in an earlier test by 38 in VN."}, "notes": ["The spectrum is that of independent particles, without local fields or spin–orbit coupling. The free electrons' damping isn't calculated, but taken as 0.1 eV. The transitions between bands are smeared by 0.1 eV, and their lifetimes, which would smooth peaks and dips, are left out.", "A reflectance is a flat surface's at normal incidence, and the colour is that of its mirror reflection in daylight. They and ε are means over polarisations. The film is free-standing and has that mean ε, and the sunlight is AM1.5G. The sphere is far smaller than the wavelength, and a value for a range is a mean over photon energy.", "r²SCAN puts the filled d bands of Ag and Au too high, so any transitions from them begin too low, in a true metal by some tenths of an eV.", "The lowest plasmon is taken as the first energy at which ε₁ rises through zero with an ε₂ under 2, or under 5 if that zero is sharp."], "structure": {"origin_choice": 2, "cell": {"a": 4.566, "b": 4.646, "c": 9.937}, "sites": [["Ag", "2a", 0.25, 0.25, 0.1768], ["Au", "2b", 0.25, 0.75, 0.3415], ["Au", "2b", 0.25, 0.75, 0.9968], ["In", "2a", 0.25, 0.25, 0.4901], ["In", "2a", 0.25, 0.25, 0.826]], "relaxed_in": "r²SCAN", "starting_structure": "a calculated one from the Alexandria database"}, "values": {"unscreened_plasma_energy_of_free_electrons_eV": 7.11, "least_unscreened_plasma_energy_over_polarisations_eV": 6.21, "polarisation_of_plasmon_and_onset": "along a", "lowest_plasmon_eV": null, "interband_onset_eV": null, "reflectance_percent": {"450 nm": 63, "550 nm": 65, "633 nm": 71, "650 nm": 73}, "permittivity_at_633_nm": {"ε1": -12, "ε2": 11}, "interband_ε2": {"0.5 eV": 93, "0.75 eV": 39, "1 eV": 30, "1.25 eV": 20, "1.5 eV": 13, "2 eV": 11, "3 eV": 9.3, "5 eV": 3.4}, "plasmonic_quality_−ε1/ε2_at_633_nm": 1.1, "colour_CIELAB": {"L*": 85, "a*": 2, "b*": 3, "C*": 4}, "sunlight_absorbed_by_an_opaque_piece_percent": 23, "daylight_through_a_10_nm_film_percent": 30, "width_of_hyperbolic_range_eV": 0.0, "absorption_of_a_small_sphere_in_water_um2_per_um3": {"400 to 700 nm": 18, "700 to 1350 nm": 2.5}, "mean_interband_ε2_from_800_to_2500_nm": 33}, "ground_state": {"method": "r²SCAN", "program": "dft", "energy_above_hull_meV_per_atom": 31, "magnetic_order": "none"}, "notes_on_the_results": {"notes": ["The free electrons' plasma energy is 7.11 eV (7.9 along a, 7.2 along b and 6.2 along c). The plasmon is given for light polarised along a, where the crystal conducts best. That polarisation's ε₁ first rises through zero at 8.36 eV, but with an ε₂ of 2.1 that is too damped to count as a plasmon. With such a loss a zero counts only if its width is under a fifth of its energy, and this one's width is 6.99 eV. That polarisation has no plasmon up to 21 eV.", "For light polarised along a, the ε₂ of the transitions between bands is already over 1 at 0.3 eV, the lowest energy that is looked at, so no onset is given.", "At 633 nm, by axis, ε is −17 + 8.9i along a, −12 + 11i along b and −8.6 + 13i along c. Depending on the polarisation, it reflects 81% along a, 71% along b and 63% along c, a contrast of 18 points.", "The absorption of a small sphere of it in water has no strong, clear peak between 0.5 and 5 eV, but rises to 139 μm² per μm³ by 5 eV. The sphere's plasmon needs ε₁ near −3.5 and a small ε₂."]}, "run_times": {"this_property": ["r²SCAN single point with independent-particle optics (10 atoms, 294 k-points, 147-point k-mesh for the optics, 147 bands, k·p interpolation between the k-points): 92 s on 4 vCPUs (AMD EPYC)."]}}